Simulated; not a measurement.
{"formula": "CsSnCl3", "space_group": "Pm-3m", "property": "band gap", "method": {"name": "HSE06, without phonons or spin–orbit coupling, but for the values that name the coupling", "program": "dft", "known_error": "In our tests on 31 oxides and halides of Zn, Cd, Ga, In, Ge, Sn or Sb, HSE06's gap was nearly always narrower than the measured one, by 0.55 eV on average."}, "notes": ["The change that spin–orbit coupling makes to the gap is from HSE06 made self-consistent with it.", "If this is a halide perovskite, its gap with the coupling is far too narrow: in our tests by 0.5 eV with germanium, and in static cubic cells by 1.1 to 2.1 with tin and 1.5 with lead.", "The remaining notes are on the crystal's structure and ground state.", "A real form can lie above another if it is made at high pressure or temperature. DFT can also misrank two forms, as r²SCAN puts rutile above anatase, and hcp Co above bcc."], "values": {"band_gap_eV": 1.14, "gap_type": "direct", "valence_top_at": "R", "conduction_bottom_at": "R", "least_direct_gap_eV": 1.14, "band_gap_with_spin_orbit_eV": 0.78, "least_direct_gap_with_spin_orbit_eV": 0.78}, "measured": ["The measured band gap is 2.88 eV, at an unstated temperature, by optical absorption, on a film, taken here to be of the form with space group Pm-3m (Tao et al., arXiv:1902.06646, 2019).", "The measured optical gap is 2.83 eV, at room temperature, by diffuse reflectance, on a powder, taken here to be of the form with space group Pm-3m (Karmakar et al., Chemical Science, 2020).", "A measured gap includes the effects of vibrations and of spin–orbit coupling, which usually narrow it, and an optical one is lower again by the exciton's binding. Where the gap is indirect, a value that isn't said to be direct or indirect may be the lowest direct gap.", "A measured optical gap includes the effect of vibrations, which usually narrow it, by as much as 1 eV in the widest gaps. The exciton's binding lowers it too, and only some calculations include that. It can lie above a calculated one where the gap is indirect or forbidden, or where it is read from a Tauc plot, which depends on the kind of transition that is assumed.", "Measured: band gap 2.83 eV (cubic perovskite, powder, 300 K, UV-visible diffuse reflectance)."], "structure": {"cell": {"a": 5.521}, "sites": [["Cs", "1a", 0, 0, 0], ["Sn", "1b", 0.5, 0.5, 0.5], ["Cl", "3c", 0, 0.5, 0.5]], "relaxed_in": "r²SCAN+rVV10", "starting_structure": "a calculated one from the Materials Project"}, "ground_state": {"method": "r²SCAN+rVV10", "program": "dft", "energy_above_hull_meV_per_atom": 27, "band_gap_eV": 0.81, "band_gap_with_spin_orbit_eV": 0.46, "magnetic_order": "none"}, "notes_on_the_results": {"notes": ["The remaining notes are on the crystal's structure and ground state.", "The crystal lies 27 meV per atom above another structure of this formula, a measured one (COD 1527954) in space group P2_1/c."]}, "run_times": {"this_property": ["HSE06 single point with band energies, 2 runs (5 atoms, bands at 1 k-point): 5 s (3×3×3 k-mesh) and 15 s (5×5×5 k-mesh) on 16 vCPUs.", "HSE06+SOC single point with band energies (5 atoms, 3×3×3 k-mesh, bands at 1 k-point): 18 s on 16 vCPUs (AMD EPYC).", "Together these used 10 vCPU-minutes."]}}